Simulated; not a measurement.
{"formula": "ZnV2O4", "space_group": "Cm", "property": "electric field gradients and quadrupole couplings", "method": {"name": "r²SCAN+U (U = 1 eV on V)", "program": "dft", "known_error": "In our tests on 74 crystals, none a known magnet or with a U, 83 quadrupole couplings lay typically 10% from the measured ones, but small ones can be far off, and in four salts with nearly degenerate d orbitals Fe's Mössbauer splittings were mostly 1.6 to 3 times too large."}, "notes": ["The gradients are for atoms at rest. Vzz is the tensor's principal value of largest size. A coupling is the size of eQVzz/h, for the isotope's tabulated quadrupole moment Q (Stone, IAEA, INDC(NDS)-0833, 2021). A site's number counts its element's sites in the structure's order.", "The gradients are those of the magnetic state, whose order, uneven filling of the orbitals or slight distortion can give a site a gradient or an asymmetry that the structure's symmetry forbids. Where it makes a site's atoms differ, the largest is given. An NQR line leaves out the hyperfine field of that order, which would split it.", "The remaining notes are on the crystal's structure and ground state.", "In our tests on oxides, the gap in r²SCAN with a U missed measured ones by 0.5 eV on average, and was about as often too wide as too narrow.", "r²SCAN+U can choose the wrong magnetic order, or give one to a crystal that really has none.", "With a U, an order of the d orbitals can distort a crystal far more than it really does."], "caution": "Some of these results are doubtful; see the notes after them.", "structure": {"cell": {"a": 10.318, "b": 5.943, "c": 5.945, "beta": 124.68}, "sites": [["Zn", "2a", 0, 0, 0], ["Zn", "2a", 0.3756, 0, 0.1257], ["V", "2a", 0.376, 0, 0.6326], ["V", "2a", 0.7542, 0, 0.26], ["V", "4b", 0.1278, 0.2474, 0.6302], ["O", "2a", 0.13, 0, 0.8544], ["O", "2a", 0.1337, 0, 0.4024], ["O", "2a", 0.6232, 0, 0.8663], ["O", "2a", 0.6251, 0, 0.3994], ["O", "4b", 0.3646, 0.2336, 0.8563], ["O", "4b", 0.3857, 0.2376, 0.3961]], "relaxed_in": "r²SCAN+U (U = 1 eV on V)", "starting_structure": "a calculated one from the Materials Project"}, "values": {"sites": {"Zn1": {"Vzz_1e21_V_per_m2": 0.49, "asymmetry": 0.08, "isotope": "67Zn", "quadrupole_coupling_size_MHz": 1.45, "highest_NQR_line_MHz": 0.435}, "Zn2": {"Vzz_1e21_V_per_m2": -1.42, "asymmetry": 0.9, "isotope": "67Zn", "quadrupole_coupling_size_MHz": 4.17, "highest_NQR_line_MHz": 1.12}, "V1": {"Vzz_1e21_V_per_m2": -7.27, "asymmetry": 0.42, "Vzz_axis": "at 75° to its shortest bond (to O)", "isotope": "51V", "quadrupole_coupling_size_MHz": 9.14, "highest_NQR_line_MHz": 1.92}, "V2": {"Vzz_1e21_V_per_m2": 0.28, "asymmetry": 0.86, "Vzz_axis": "at 58° to its shortest bond (to O)", "isotope": "51V", "quadrupole_coupling_size_MHz": 0.355, "highest_NQR_line_MHz": 0.07}, "V3": {"Vzz_1e21_V_per_m2": -6.91, "asymmetry": 0.84, "Vzz_axis": "at 84° to its shortest bond (to O)", "isotope": "51V", "quadrupole_coupling_size_MHz": 8.69, "highest_NQR_line_MHz": 1.72}, "O1": {"Vzz_1e21_V_per_m2": 1.64, "asymmetry": 0.89, "isotope": "17O", "quadrupole_coupling_size_MHz": 1.02, "highest_NQR_line_MHz": 0.274}, "O2": {"Vzz_1e21_V_per_m2": 3.55, "asymmetry": 0.2, "isotope": "17O", "quadrupole_coupling_size_MHz": 2.2, "highest_NQR_line_MHz": 0.654}, "O3": {"Vzz_1e21_V_per_m2": 2.8, "asymmetry": 0.13, "isotope": "17O", "quadrupole_coupling_size_MHz": 1.73, "highest_NQR_line_MHz": 0.517}, "O4": {"Vzz_1e21_V_per_m2": 1.72, "asymmetry": 0.78, "isotope": "17O", "quadrupole_coupling_size_MHz": 1.06, "highest_NQR_line_MHz": 0.291}, "O5": {"Vzz_1e21_V_per_m2": 2.38, "asymmetry": 0.43, "isotope": "17O", "quadrupole_coupling_size_MHz": 1.47, "highest_NQR_line_MHz": 0.427}, "O6": {"Vzz_1e21_V_per_m2": 2.32, "asymmetry": 0.47, "isotope": "17O", "quadrupole_coupling_size_MHz": 1.43, "highest_NQR_line_MHz": 0.413}}}, "ground_state": {"method": "r²SCAN+U", "program": "dft", "energy_above_hull_meV_per_atom": 73, "magnetic_order": "antiferromagnetic"}, "notes_on_the_results": {"notes": ["By Löwdin's projections, V1's d orbitals hold 3.29 electrons, and dxy + dx²−y² − (dxz + dyz)/2 − dz² is −0.63, with z along the axis of Vzz; V2's d orbitals hold 3.26 electrons, and dxy + dx²−y² − (dxz + dyz)/2 − dz² is +0.03, with z along the axis of Vzz; V3's d orbitals hold 3.29 electrons, and dxy + dx²−y² − (dxz + dyz)/2 − dz² is −0.50, with z along the axis of Vzz. These counts move charge from anions to cations, so they compare only between sites with like neighbours, and to about 0.03 electron. A positive imbalance makes Vzz more positive, but uneven p orbitals, which aren't counted, often outweigh it.", "Where the asymmetry is near 1, Vzz's sign and axis say little.", "The remaining notes are on the crystal's structure and ground state.", "The crystal's structure is within 0.1 Å of space group R3m.", "The crystal's relaxation began in space group R3m with 14 atoms in the primitive cell, and didn't keep that symmetry.", "The crystal lies 73 meV per atom above another structure of this formula, one from the Materials Project in space group I4_1/a.", "The electrons with a U may settle in several states, and this is the lowest that a search found in this cell."]}, "run_times": {"this_property": ["r²SCAN+U single point with electric field gradients (28 atoms, 200 k-points, spin-polarised): 1.8 min on 16 vCPUs (AMD EPYC).", "r²SCAN+U single point (28 atoms, 200 k-points, spin-polarised): 2.4 min on 16 vCPUs (AMD EPYC).", "Together these used 66 vCPU-minutes."]}}